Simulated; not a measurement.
{"formula": "SrAu2Si2", "space_group": "I4/mmm", "property": "relaxed structure and formation energy", "method": {"name": "r²SCAN", "program": "our DFT code", "known_error": "On alloys and other crystals with few anions or none in our tests, it missed measured formation enthalpies by 0.05 eV per atom and volumes by 1.5% on average."}, "notes": ["A learned potential took the relaxation's first steps, and DFT finished it. No distortion of lower symmetry was looked for, except any that an order of spins or orbitals brings, so the crystal may be unstable against one.", "The values with spin–orbit coupling rest on a further run, with no atom moved. All the others leave it out. In our tests on six compounds, our DFT code and VASP differed by 0.01 eV per atom on average in the coupling's effect on the formation energy.", "The hull is built from a list of measured and predicted phases of these elements, in the same method. Most of those were relaxed by a learned potential and then loosely by DFT, which in a few left the potential's cell as it was.", "In our tests the cohesive energies of 22 transition metals missed by 0.4 eV per atom on average, and a compound carries its elements' errors in proportion.", "The states at the Fermi level are averaged over about 0.1 eV.", "The formation energy is relative to fcc Sr (ferromagnetic in r²SCAN, unlike the real metal; the moments lower it by about 8 meV per atom), fcc Au and diamond Si."], "caution": "Some of these results are doubtful; see the notes after them.", "values": {"formation_energy_eV_per_atom": -0.522, "energy_above_hull_meV_per_atom": 7, "cohesive_energy_eV_per_atom": 4.12, "band_gap_eV": 0.0, "states_at_fermi_level_per_eV_per_atom": 0.3, "unenhanced_sommerfeld_coefficient_mJ_per_K2_per_mol_of_atoms": 0.7, "density_g_per_cm3": 9.0, "volume_Å3_per_atom": 19.85, "magnetic_order": "none", "formation_energy_with_spin_orbit_eV_per_atom": -0.538, "band_gap_with_spin_orbit_eV": 0.0, "states_at_fermi_level_with_spin_orbit_per_eV_per_atom": 0.3, "dimensions_of_bonding": 3, "is_polar": false, "nearest_neighbours_Å": {"Si–Si": 2.37, "Au–Si": 2.59, "Sr–Si": 3.35}, "neighbours": {"Sr": "8 Si at 3.35 Å and 8 Au at 3.36 Å [2 more Si at 3.86 Å]", "Au": "4 Si at 2.59 Å, 4 Au at 3.14 Å and 4 Sr at 3.36 Å", "Si": "1 Si at 2.37 Å, 4 Au at 2.59 Å and 4 Sr at 3.35 Å [1 more Sr at 3.86 Å]"}, "lowest_mixture_of_other_formulas": [{"formula": "SrAu3Si", "space_group": "P4/nmm", "share_of_atoms": 0.6, "formation_energy_eV_per_atom": -0.606, "structure_is_by_analogy": true}, {"formula": "Sr2AuSi3", "space_group": "Fmmm", "share_of_atoms": 0.24, "formation_energy_eV_per_atom": -0.692, "structure_is_from": "OQMD"}, {"formula": "Si", "share_of_atoms": 0.16}], "energy_above_that_mixture_meV_per_atom": 7}, "measured": ["Measured at an unlisted temperature: a = 4.370 Å and c = 10.140 Å (Zeitschrift für Naturforschung B 31, 890, 1976; COD 7209413). The relaxed volume is 2.5% larger. Only the cell is compared, since that entry's coordinates are uncertain.", "Measured: volume 19.36 Å³/atom (diffraction)."], "structure": {"cell": {"a": 4.435, "c": 10.091}, "sites": [["Sr", "2a", 0, 0, 0], ["Au", "4d", 0, 0.5, 0.25], ["Si", "4e", 0, 0, 0.3823]], "relaxed_in": "r²SCAN", "before_relaxation": {"source": "a calculated one from the Materials Project", "space_group": "I4/mmm", "cell": {"a": 4.433, "c": 10.104}, "sites": [["Sr", "2a", 0, 0, 0], ["Au", "4d", 0, 0.5, 0.25], ["Si", "4e", 0, 0, 0.3825]]}}, "notes_on_the_results": {"notes": ["Learned potentials relaxed some other structures of this formula and put them higher, and DFT didn't calculate them, so one may still be lower. The nearest is in space group P4/nmm, and is estimated to lie about 20 meV per atom higher.", "The relaxed crystal is itself among the listed phases, one from the Materials Project, and the Materials Project or the COD lists a sample in its space group.", "No lower state came from starting with parallel spins."]}, "run_times": {"relaxation_and_ground_state": ["The learned potential PET-MAD, first guess at the structure, which DFT may not use (5 atoms): 8 s on 4 vCPUs (AMD EPYC).", "Our DFT code, r²SCAN single point, 5 runs (5 atoms): from 2 s (400 k-points, light settings) to 14 s (5×5×5 k-mesh, spin-polarised) on 4 vCPUs, summing to 36 s.", "Our DFT code, r²SCAN relaxation (5 atoms, 400 k-points, 4 steps): 26 s on 4 vCPUs (Intel Xeon Platinum 8259CL).", "Our DFT code, r²SCAN single point with band energies (5 atoms, 512 k-points, bands at 199 k-points): 14 s on 4 vCPUs (Intel Xeon 6975P-C).", "Our DFT code, r²SCAN single point with density of states (5 atoms, 243 k-points, 1,944-point k-mesh for the density of states): 7 s on 4 vCPUs (Intel Xeon).", "Our DFT code, r²SCAN+SOC single point with density of states (5 atoms, 243 k-points, 1,944-point k-mesh for the density of states): 46 s on 4 vCPUs (AMD EPYC).", "Together these used 9.1 vCPU-minutes."]}}